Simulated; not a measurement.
{"formula": "SrLa2InN", "space_group": "P4/mmm", "property": "optical response and colour of a metal", "method": {"name": "r²SCAN+rVV10", "program": "dft", "known_error": "In our tests on 21 metals, its reflectance near 633 nm missed the measured one by 4 percentage points in the median, but by 19 to 28 in copper, TiN and AuAl₂, and in an earlier test by 38 in VN."}, "notes": ["The spectrum is that of independent particles, without local fields or spin–orbit coupling. The free electrons' damping isn't calculated, but taken as 0.1 eV. The transitions between bands are smeared by 0.1 eV, and their lifetimes, which would smooth peaks and dips, are left out.", "A reflectance is a flat surface's at normal incidence, and the colour is that of its mirror reflection in daylight. They and ε are means over polarisations. The film is free-standing and has that mean ε, and the sunlight is AM1.5G. The sphere is far smaller than the wavelength, and a value for a range is a mean over photon energy.", "r²SCAN+rVV10 misplaces the f levels of La, so the transitions from or to them are unreliable.", "The lowest plasmon is taken as the first energy at which ε₁ rises through zero with an ε₂ under 2, or under 5 if that zero is sharp. The strongest peak of energy loss can lie far higher. Over 8 eV ε₁ often grazes zero, so the plasmon can be many eV wide, and another zero could have counted. Its energy hasn't been tested against measurement."], "values": {"unscreened_plasma_energy_of_free_electrons_eV": 1.99, "polarisation_of_plasmon_and_onset": "none, as they are those of the mean ε", "lowest_plasmon_eV": 10.65, "interband_onset_eV": null, "reflectance_percent": {"450 nm": 44, "550 nm": 48, "633 nm": 50, "650 nm": 49}, "permittivity_at_633_nm": {"ε1": 3.1, "ε2": 19}, "interband_ε2": {"0.5 eV": 22, "0.75 eV": 16, "1 eV": 17, "1.25 eV": 18, "1.5 eV": 17, "2 eV": 18, "3 eV": 7.7, "5 eV": 6.5}, "colour_CIELAB": {"L*": 75, "a*": 1, "b*": 4, "C*": 4}, "sunlight_absorbed_by_an_opaque_piece_percent": 54, "daylight_through_a_10_nm_film_percent": 31, "width_of_hyperbolic_range_eV": 0.0, "absorption_of_a_small_sphere_in_water_um2_per_um3": {"400 to 700 nm": 21, "700 to 1350 nm": 5.6}, "mean_interband_ε2_from_800_to_2500_nm": 17}, "structure": {"cell": {"a": 5.116, "c": 5.222}, "sites": [["Sr", "1a", 0, 0, 0], ["La", "2e", 0, 0.5, 0.5], ["In", "1c", 0.5, 0.5, 0], ["N", "1b", 0, 0, 0.5]], "relaxed_in": "r²SCAN+rVV10", "starting_structure": "a calculated one from the Alexandria database"}, "ground_state": {"method": "r²SCAN+rVV10", "program": "dft", "energy_above_hull_meV_per_atom": 23, "magnetic_order": "none"}, "notes_on_the_results": {"notes": ["The mean ε₁ first rises through zero at 0.48 eV, but with an ε₂ of 26 that is too damped to count as a plasmon. The lowest zero that is sharp, or has little loss, is the plasmon at 10.65 eV. By axis, the lowest plasmons are: none under 8 eV (a zero at 0.51 eV is too damped) across c and 7.30 eV (a zero at 0.40 eV is too damped) along c.", "Up to 8 eV, the mean ε₂ of the transitions between bands has a local peak of 7.1 at 4.5 eV. It is already over 1 at 0.3 eV, the lowest energy that is looked at, so no onset is given. A clear window, in which it stays under 1 just above the plasmon, is looked for only where the plasmon lies under 5 eV.", "At 633 nm, depending on the polarisation, it reflects 49% across c and 52% along c, a contrast of 2 points by the unrounded values.", "The absorption of a small sphere of it in water has no strong, clear peak between 0.5 and 5 eV, but rises to 66 μm² per μm³ by 5 eV. The sphere's plasmon needs ε₁ near −3.5 and a small ε₂.", "From 4.30 eV to 5.19 eV, ε₁ is negative for one polarisation and positive for another, and that is the widest of several such stretches. But to count as hyperbolic it has to be larger in size than ε₂ in both, and no such range is 0.05 eV wide. Within that stretch it comes nearest at 4.63 eV, where ε is 1.3 + 7.3i across c and −1.2 + 6.7i along c."]}, "run_times": {"this_property": ["r²SCAN+rVV10 single point with independent-particle optics (5 atoms, 432 k-points, 93 bands, k·p interpolation between the k-points): 58 s on 4 vCPUs (AMD EPYC)."]}}